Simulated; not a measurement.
{"formula": "Hf6CoAs2", "space_group": "P-62m", "property": "orbital make-up of the electronic states", "method": {"name": "r²SCAN, with Löwdin's projections of the states", "program": "our DFT code", "known_error": "In our tests on 61 crystals, our DFT code and VASP agreed within 0.05 eV on a centre and 1 point on a share nine times in ten, but another choice of orbitals often changes a share by 10 to 60% of itself, and typically moves a centre by 0.1 eV, or by 0.3 for an early metal's d and 0.7 for a metal's p."}, "notes": ["Our DFT code projects the states on free atoms' orbitals, made orthogonal by Löwdin's method, and our own script averages over energy, so counts and shares are approximate.", "A shell's centre is the mean energy of the middle 80% of its filled states, over all its element's atoms, and its marks are the means around their 10% and 90% points. Its count includes its share of the bonds, so a formally empty shell has one too.", "Energies are from the Fermi level, and states are counted down to −12 eV, or −17 for Hf 5d, As 4s and As 4p. A shell may have gaps between its marks, so its centre is a mean and needn't be a level. Weight in a distant band can pull a mark far out, and the centre too.", "Densities of states are of both spins, and are converged to about 5%, except beside narrow peaks and in dips. Those at the Fermi level are averaged over about 0.1 eV, so beside a steep edge they take in its tail.", "The rest of the states lies in shells that aren't named, such as most elements' outer s, or in no orbital, as between the atoms. Most metals' empty p shells aren't projected on, so their neighbours' counts and shares take in part of that weight.", "These states are calculated without spin–orbit coupling, which would split Hf 5d.", "The remaining notes are on the crystal's structure and ground state.", "r²SCAN puts the magnetic metals Cr, Fe and Co too low in energy beside many of their compounds, so one that has been made can seem unstable, most of all where that element is among its competing phases."], "values": {"filled_shells": {"Hf 5d": {"electrons_per_atom": 3.1, "centre_eV": -2.07, "lower_mark_eV": -5.5, "upper_mark_eV": -0.4}, "Co 3d": {"electrons_per_atom": 7.8, "centre_eV": -2.12, "lower_mark_eV": -2.9, "upper_mark_eV": -0.7}, "As 4s": {"electrons_per_atom": 1.5, "centre_eV": -12.02, "lower_mark_eV": -12.7, "upper_mark_eV": -9.1}, "As 4p": {"electrons_per_atom": 3.7, "centre_eV": -4.15, "lower_mark_eV": -5.9, "upper_mark_eV": -1.9}}, "states_at_the_fermi_level_per_eV_per_atom": 0.53, "mean_states_per_eV_per_atom_in_ranges_from_the_fermi_level": {"−1.5 to 0 eV": 0.88, "−0.3 to 0 eV": 0.63, "0 to 0.3 eV": 0.52, "0 to 1.5 eV": 0.56}, "shares_at_the_fermi_level_percent": {"Hf 5d": 76, "Co 3d": 12, "As 4p": 2, "the rest": 9}, "states_at_the_fermi_level_per_eV_per_atom_of_its_element": {"Hf 5d": 0.61, "Co 3d": 0.6, "As 4s": 0.006, "As 4p": 0.046}}, "structure": {"cell": {"a": 7.43, "c": 3.503}, "sites": [["Hf", "3f", 0.409, 0, 0], ["Hf", "3g", 0.7538, 0, 0.5], ["Co", "1a", 0, 0, 0], ["As", "2d", "1/3", "2/3", 0.5]], "relaxed_in": "r²SCAN", "starting_structure": "a calculated one from the Open Quantum Materials Database"}, "ground_state": {"method": "r²SCAN", "program": "our DFT code", "energy_above_hull_meV_per_atom": 3, "magnetic_order": "none"}, "notes_on_the_results": {"notes": ["Within 1.5 eV of the Fermi level the density of states, per eV and atom and averaged over about 0.1 eV, is highest (1.21) at −1.30 eV. It stays above half of that from −1.48 to −1.12 eV. Within 1.5 eV of the Fermi level it is lowest (0.40) at +0.65 eV."]}, "run_times": {"this_property": ["Our DFT code, r²SCAN single point with density of states (9 atoms, 360 k-points, 1,900-point k-mesh for the density of states): 38 s on 16 vCPUs (AMD EPYC)."]}}